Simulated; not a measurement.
{"formula": "Rb2LiDyBr6", "space_group": "Fm-3m", "property": "infrared spectrum", "method": {"name": "r²SCAN+rVV10, from the harmonic vibrations at Γ and the Born charges, with the response to a field in r²SCAN", "program": "our DFT code", "known_error": "In our tests of r²SCAN on 200 measured infrared and Raman lines of 41 crystals, half of the frequencies were within 1.6% and nine in ten within 7%, soft ones worst, but no intensity was compared with a measurement; none of those tests used our PAW files with 4f in the core."}, "notes": ["By symmetry, the optical modes are A1g + Eg + 2T2g, seen in Raman spectra alone; 4T1u, seen in infrared spectra alone; and T1g + T2u, seen in neither.", "Only a few kinds of bond are examined in naming a mode's motion, so it may also stretch others.", "The lines are at their harmonic, transverse frequencies, and a negative one is imaginary. Stability away from Γ wasn't calculated. Intensities are areas, averaged over directions and for a mole of the formula as it's written. A relative one has the largest as 100, and is null where symmetry forbids the line. Only the main shares of the kinetic energy are given.", "The remaining notes are on the crystal's structure and ground state.", "Dy is calculated as trivalent, with its 4f electrons held in the core, so their moment and levels are left out. Its PAW file is pslibrary's, regenerated with an added f projector that was set by agreement with VASP.", "The gap in r²SCAN+rVV10 is usually too narrow, but the 4f levels that are left out, above all Pr's and Tb's, can really lie inside a wide gap, and make the real one narrower still."], "caution": "Some of these results are doubtful; see the notes after them.", "values": {"infrared_active_lines": 4, "strongest_line_cm-1": null, "as_calculated_for_the_unstable_structure": {"strongest_line_cm-1": 180, "its_intensity_km_per_mol": 640, "total_intensity_km_per_mol": 1661, "highest_polar_longitudinal_frequency_cm-1": 269, "lines": [{"frequency_cm-1": -30, "symmetry": "T1g", "relative_intensity": null, "raman_active": false, "kinetic_energy": "Br 100%"}, {"frequency_cm-1": 42, "symmetry": "T1u", "relative_intensity": 26, "raman_active": false, "kinetic_energy": "Rb 79%, Br 17%"}, {"frequency_cm-1": 42, "symmetry": "T2g", "relative_intensity": null, "raman_active": true, "kinetic_energy": "Rb 100%"}, {"frequency_cm-1": 51, "symmetry": "T2u", "relative_intensity": null, "raman_active": false, "kinetic_energy": "Br 100%"}, {"frequency_cm-1": 77, "symmetry": "T1u", "relative_intensity": 34, "raman_active": false, "kinetic_energy": "Br 59%, Dy 38%"}, {"frequency_cm-1": 87, "symmetry": "T2g", "relative_intensity": null, "raman_active": true, "kinetic_energy": "Br 100%"}, {"frequency_cm-1": 146, "symmetry": "Eg", "relative_intensity": null, "raman_active": true, "kinetic_energy": "Br 100%", "motion": "stretches Dy–Br"}, {"frequency_cm-1": 180, "symmetry": "T1u", "relative_intensity": 100, "raman_active": false, "kinetic_energy": "Br 66%, Dy 33%", "motion": "stretches Dy–Br"}, {"frequency_cm-1": 192, "symmetry": "A1g", "relative_intensity": null, "raman_active": true, "kinetic_energy": "Br 100%", "motion": "stretches Dy–Br"}, {"frequency_cm-1": 234, "symmetry": "T1u", "relative_intensity": 99, "raman_active": false, "kinetic_energy": "Li 95%", "motion": "stretches Li–Br"}]}}, "structure": {"cell": {"a": 10.848}, "sites": [["Rb", "8c", 0.25, 0.25, 0.25], ["Li", "4a", 0, 0, 0], ["Dy", "4b", 0.5, 0.5, 0.5], ["Br", "24e", 0.246, 0, 0]], "relaxed_in": "r²SCAN+rVV10", "starting_structure": "a calculated one from the Materials Project"}, "ground_state": {"method": "r²SCAN+rVV10", "program": "our DFT code", "energy_above_hull_meV_per_atom": 11, "magnetic_order_without_4f_moments": "none"}, "notes_on_the_results": {"notes": ["The second strongest line, at 234 cm⁻¹, is 99% as strong as the strongest, so a small error could make them change places. No line or strength counts as a value, since the structure is unstable.", "The Born charges, as means over directions and each element's atoms, are 1.28 for Rb, 1.45 for Li, 3.59 for Dy and −1.27 for Br. A line's dipole needn't follow from the mean Born charges, since their principal values run from −2.13 to −0.84 for Br. A flat surface's strongest phonon polariton, at which the permittivity is −1, lies at 259 cm⁻¹, and most of its motion is that of lines of higher frequency than the one at 180 cm⁻¹.", "An imaginary frequency means that in r²SCAN+rVV10 the crystal would distort along that vibration. Moving the atoms along the vibration at 30i cm⁻¹ would lower the space group to I4/m, R-3 or C2/m, or further, depending on how its components are combined."]}, "run_times": {"this_property": ["Our DFT code, r²SCAN+rVV10 finite-difference Γ-point phonons with their ground state (10 atoms, 3×3×3 k-mesh): 2.8 min on 16 vCPUs (AMD EPYC).", "Our DFT code, r²SCAN DFPT permittivity and Born charges with their ground state (10 atoms, 3×3×3 k-mesh, 4×4×4 k-mesh for the field's response in a reduced basis, 8×8×8 k-mesh for the sum of the electric susceptibility): 2.7 min on 4 vCPUs (AMD EPYC).", "Together these used 55 vCPU-minutes."]}}